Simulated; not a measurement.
{"formula": "SrNi2F6", "space_group": "P-31m", "property": "infrared spectrum", "method": {"name": "r²SCAN+U (U = 2.4 eV on Ni), from the harmonic vibrations at Γ and the Born charges, with those charges from Berry phases, and with the electronic permittivity in HSE06", "program": "dft", "known_error": "In our tests of r²SCAN on 200 measured infrared and Raman lines of 41 crystals, half of the frequencies were within 1.6% and nine in ten within 7%, soft ones worst, but no intensity was compared with a measurement; none of those tests was on a magnet."}, "notes": ["In our tests HSE06's electronic permittivity was 5% below the measured one in MnO, and 7 to 25% below PBEsol+U's in four oxides.", "By symmetry, the optical modes are 2A1g + 4Eg, seen in Raman spectra alone; 3A2u + 4Eu, seen in infrared spectra alone; and A1u + 2A2g, seen in neither.", "Only a few kinds of bond are examined in naming a mode's motion, so it may also stretch others.", "The lines are at their harmonic, transverse frequencies. Stability away from Γ wasn't calculated. Intensities are areas, averaged over directions and for a mole of the formula as it's written. A relative one has the largest as 100, and is null where symmetry forbids the line. Brackets give the direction of the field that is absorbed. Only the main shares of the kinetic energy are given.", "The remaining notes are on the crystal's structure and ground state.", "In our tests on five chlorides and bromides, the gap in r²SCAN with a U was up to 1.5 eV too narrow. We have tested no fluoride, whose gap may be several eV too narrow.", "r²SCAN+U can choose the wrong magnetic order, or give one to a crystal that really has none."], "caution": "The crystal's structure or ground state is in some doubt; see the notes after the results.", "values": {"infrared_active_lines": 7, "strongest_line_cm-1": 368, "its_intensity_km_per_mol": 1065, "total_intensity_km_per_mol": 1807, "highest_polar_longitudinal_frequency_cm-1": 502, "lines": [{"frequency_cm-1": 104, "symmetry": "A2u (∥ c)", "relative_intensity": 6, "raman_active": false, "kinetic_energy": "F 64%, Sr 35%"}, {"frequency_cm-1": 136, "symmetry": "Eu (⊥ c)", "relative_intensity": 15, "raman_active": false, "kinetic_energy": "Sr 64%, F 26%"}, {"frequency_cm-1": 144, "symmetry": "Eg", "relative_intensity": null, "raman_active": true, "kinetic_energy": "F 96%"}, {"frequency_cm-1": 165, "symmetry": "A2g", "relative_intensity": null, "raman_active": false, "kinetic_energy": "Ni 80%, F 20%"}, {"frequency_cm-1": 197, "symmetry": "Eu (⊥ c)", "relative_intensity": 3, "raman_active": false, "kinetic_energy": "F 76%, Ni 19%"}, {"frequency_cm-1": 217, "symmetry": "A1g", "relative_intensity": null, "raman_active": true, "kinetic_energy": "F 100%"}, {"frequency_cm-1": 239, "symmetry": "A2u (∥ c)", "relative_intensity": 3, "raman_active": false, "kinetic_energy": "F 40%, Sr 37%, Ni 23%"}, {"frequency_cm-1": 258, "symmetry": "Eg", "relative_intensity": null, "raman_active": true, "kinetic_energy": "Ni 75%, F 25%"}, {"frequency_cm-1": 306, "symmetry": "Eg", "relative_intensity": null, "raman_active": true, "kinetic_energy": "F 94%", "motion": "stretches Ni–F"}, {"frequency_cm-1": 341, "symmetry": "Eu (⊥ c)", "relative_intensity": 0, "raman_active": false, "kinetic_energy": "F 96%", "motion": "stretches Ni–F"}, {"frequency_cm-1": 368, "symmetry": "Eu (⊥ c)", "relative_intensity": 100, "raman_active": false, "kinetic_energy": "F 66%, Ni 33%", "motion": "stretches Ni–F"}, {"frequency_cm-1": 369, "symmetry": "A2g", "relative_intensity": null, "raman_active": false, "kinetic_energy": "F 80%, Ni 20%", "motion": "stretches Ni–F"}, {"frequency_cm-1": 398, "symmetry": "A2u (∥ c)", "relative_intensity": 42, "raman_active": false, "kinetic_energy": "F 60%, Ni 39%", "motion": "stretches Ni–F"}, {"frequency_cm-1": 423, "symmetry": "A1u", "relative_intensity": null, "raman_active": false, "kinetic_energy": "F 100%", "motion": "stretches Ni–F"}, {"frequency_cm-1": 424, "symmetry": "Eg", "relative_intensity": null, "raman_active": true, "kinetic_energy": "F 84%, Ni 16%", "motion": "stretches Ni–F"}, {"frequency_cm-1": 465, "symmetry": "A1g", "relative_intensity": null, "raman_active": true, "kinetic_energy": "F 100%", "motion": "stretches Ni–F"}]}, "structure": {"cell": {"a": 5.247, "c": 5.24}, "sites": [["Sr", "1a", 0, 0, 0], ["Ni", "2d", "1/3", "2/3", 0.5], ["F", "6k", 0.3637, 0, 0.2884]], "relaxed_in": "r²SCAN+U (U = 2.4 eV on Ni)", "starting_structure": "a calculated one from the Alexandria database"}, "ground_state": {"method": "r²SCAN+U", "program": "dft", "energy_above_hull_meV_per_atom": 14, "magnetic_order": "ferromagnetic", "kind_of_order_is_decided_in_this_method": false}, "notes_on_the_results": {"notes": ["The Born charges, as means over directions and each element's atoms, are 2.51 for Sr, 2.01 for Ni and −1.09 for F. A line's dipole needn't follow from the mean Born charges, since their principal values run from −1.38 to −0.64 for F.", "The remaining notes are on the crystal's structure and ground state.", "The magnetic order is undecided, since the lowest states are too close to rank with confidence.", "The gap depends on the order: in r²SCAN+U and on the same k-points, another state, with opposed spins and no net moment, has a gap that is 0.07 eV wider."]}, "run_times": {"this_property": ["r²SCAN+U finite-difference Γ-point phonons with their ground state (9 atoms, 81 k-points, spin-polarised): 30 s on 16 vCPUs (AMD EPYC).", "r²SCAN+U single point with Berry-phase polarisation, 7 runs (9 atoms, 5×5×5 k-mesh, spin-polarised): 10 to 41 s each on 4 vCPUs, summing to 3.5 min.", "HSE06 single point (9 atoms, 3×3×3 k-mesh, spin-polarised): 9 s on 16 vCPUs (AMD EPYC).", "HSE06 DFPT permittivity and Born charges with their ground state (9 atoms, 3×3×3 k-mesh, further k-points of its own for the field's response, spin-polarised): 78 s on 16 vCPUs (AMD EPYC).", "Together these used 45 vCPU-minutes."]}}